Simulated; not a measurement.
{"formula": "PbF2", "space_group": "Fm-3m", "property": "the electronic and static permittivities, Born charges and optical vibrations at Γ", "method": {"name": "the dielectric response, starting from the crystal as relaxed in r²SCAN0", "program": "our DFT code", "run_in": "r²SCAN0", "as_run": ["Our DFT code calculated the response to a field and the vibrations at Γ by perturbation theory in r²SCAN0, for the relaxed crystal."], "by_quantity": ["birefringence: r²SCAN0, of the electrons alone, at long wavelengths; in size", "refractive index: r²SCAN0, of the electrons alone, at long wavelengths"], "in_general": "Perturbation theory gives the electronic permittivity and, except in most magnets, the Born charges. Where it can't take the ground state's functional, another stands in. Harmonic vibrations give the ions' part. Against measurements, r²SCAN's electronic permittivity was typically 5% off (HSE06's 2%), at worst 31% high or 66% low, and the top frequency 3%. Across 120 crystals, r²SCAN's static permittivity was typically 4% off below 20, and 21% above. Our DFT code gives the electrons' response and force constants. A repeat uses VASP. Our own scripts take slopes where runs give only forces or Berry phases, impose symmetry and sum rules, find the modes, and apply Gonze and Lee's formulas."}, "notes": ["Our DFT code calculated the response to a field and the vibrations at Γ by perturbation theory in r²SCAN0, for the relaxed crystal."], "values": {"electronic_permittivity": 2.96, "static_permittivity": 34.7, "refractive_index": 1.722, "birefringence": 0, "lowest_optical_vibration_at_Γ_in_cm⁻¹": 99, "highest_vibration_at_Γ_without_the_longitudinal_shift_in_cm⁻¹": 251, "highest_vibration_at_Γ_with_the_longitudinal_shift_in_cm⁻¹": 337}, "structure": {"cell": {"a": 5.903}, "sites": [["Pb", "4a", 0, 0, 0], ["F", "8c", 0.25, 0.25, 0.25]], "relaxed_in": "r²SCAN0", "starting_structure": "a measured one from the Crystallography Open Database"}, "notes_on_the_results": {"notes": ["Electronic permittivity ε∞, with the ions held: 2.96. Well below the gap and above the vibrations, the mean gives a refractive index of 1.722.", "Born charges in e, as means over directions: Pb +3.22, F −1.61.", "Static permittivity, with the ions free and the cell held: 34.7. The ions' part comes from the vibration at 99 cm⁻¹, whose kinetic energy is 85% F and 15% Pb.", "Optical vibrations at Γ, without the longitudinal shift, in cm⁻¹: 99* (×3), 251 (×3). Those marked * are infrared-active. The lowest one's kinetic energy is 85% F and 15% Pb, and the highest one's 100% F. With the field that a long polar wave brings, the highest frequency in any direction is 337 cm⁻¹, and that vibration's kinetic energy is 85% F and 15% Pb."]}, "run_times": {"this_calculation": ["Our DFT code, r²SCAN0 DFPT Γ-point phonons with their ground state (3 atoms, 6×6×6 k-mesh): 95 s on 16 vCPUs (Intel Xeon).", "Our DFT code, r²SCAN0 single point (3 atoms, 4×4×4 k-mesh): 17 s on 16 vCPUs (Intel Xeon).", "Our DFT code, r²SCAN0 DFPT permittivity and Born charges with their ground state (3 atoms, 4×4×4 k-mesh): 6 s on 16 vCPUs (Intel Xeon).", "Together these used 31 vCPU-minutes."]}}